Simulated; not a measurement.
{"formula": "CaCo4(TeO3)4Cl2", "space_group": "C2/c", "property": "band gap", "method": {"name": "HSE06, without phonons or spin–orbit coupling, but for the values that name the coupling", "program": "dft", "known_error": "In our tests on 44 magnetic insulators of 3d metals, HSE06 missed the measured gap, mostly an edge of absorption, by 0.7 eV on average, and was usually too wide."}, "notes": ["The least direct gap is taken within one spin.", "HSE06's band edges were sought on its k-mesh, at points where the ground state's bands lie at or near their edges, and where its own levels pointed to a narrower gap. So a place that symmetry doesn't fix is usually taken from those bands, and is only rough.", "Excitations within a partly filled d shell can absorb light far below this gap.", "That is with the moments along c, and is only an estimate, since a magnet's band edges may be other states in the two methods.", "Coordinates of k are in the reciprocal axes of the conventional cell.", "The remaining notes are on the crystal's structure and ground state.", "r²SCAN+U+rVV10 can choose the wrong magnetic order, or give one to a crystal that really has none."], "structure": {"cell": {"a": 19.449, "b": 5.307, "c": 16.831, "beta": 124.7}, "sites": [["Ca", "4e", 0, 0.2291, 0.25], ["Co", "8f", 0.001, 0.274, 0.6134], ["Co", "8f", 0.0975, 0.2869, 0.4854], ["Te", "8f", 0.1266, 0.1925, 0.14], ["Te", "8f", 0.1529, 0.1981, 0.8789], ["Cl", "8f", 0.2463, 0.1866, 0.6073], ["O", "8f", 0.0378, 0.3491, 0.1369], ["O", "8f", 0.0729, 0.1105, 0.5756], ["O", "8f", 0.0827, 0.0079, 0.397], ["O", "8f", 0.0858, 0.4719, 0.8643], ["O", "8f", 0.0942, 0.1079, 0.7486], ["O", "8f", 0.1011, 0.3597, 0.0277]], "relaxed_in": "r²SCAN+U+rVV10 (U = 2.3 eV on Co)", "starting_structure": "a measured one from the Crystallography Open Database"}, "values": {"band_gap_eV": 3.96, "gap_type": "indirect", "valence_top_at": "zone-boundary point k = (1, 0, 0)", "conduction_bottom_at": "near k = (0, 0.47, 0)", "least_direct_gap_eV": 4.08, "least_direct_gap_at": "zone-boundary point k = (1, 0, 0)", "band_gap_with_spin_orbit_eV": 3.95, "sizes_of_the_largest_moments_within_atomic_spheres_μB": {"Co": 2.6}}, "ground_state": {"method": "r²SCAN+U+rVV10", "program": "dft", "energy_above_hull_meV_per_atom": 2, "band_gap_eV": 3.09, "band_gap_with_spin_orbit_eV": 3.07, "magnetic_order": "ferrimagnetic"}, "notes_on_the_results": {"notes": ["Both edges belong to the spin of the positive moments.", "The gap with spin–orbit coupling is HSE06's, less the 0.01 eV that the coupling takes from the gap in r²SCAN+U+rVV10 on this structure.", "The remaining notes are on the crystal's structure and ground state.", "Its opposed Co moments are equal, as in an antiferromagnet, and it counts as ferrimagnetic only because no symmetry relates their sites."]}, "run_times": {"this_property": ["HSE06 single point with band energies (46 atoms, 10 k-points, bands at 6 k-points, spin-polarised): 2.4 min on 32 vCPUs (AMD EPYC)."]}}